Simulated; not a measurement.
{"series": "Core levels after adsorption of Ru(C6H6)(chd) on amorphous SiO₂", "what_changes": "how the surface is ended", "about": "These values are gathered from the members' own records, and the series may have further members that aren't given here. A pair of members is compared in the methods that have both. The methods disagree on it if two put it in opposite orders, each by more than any stated margin, and it's otherwise too close to tell if one is within that margin. Signs are counted likewise. A percentage is null where the mean size is within the margin. Agreement between methods doesn't show that they're right.", "quantities": [{"quantity": "Ru 3d5/2 binding energy from the clean face's vacuum level, in eV", "methods_and_checks": ["Plane-wave PAW DFT in VASP 6.6.1, as the difference of total energies with and without a core hole, corrected on a surface for the hole's periodic images. Each functional takes the same structure, which r²SCAN+rVV10 in our DFT code relaxed, mostly from a learned potential's proposal. Each element's binding energies are tied to one measured line, so the functionals' agreement on their size shows little, and it's their changes between members that test them. The runs have a frozen core, and on our test molecules r²SCAN's 2p shifts of Al, Si, P and S were on average 6 to 7% larger than all-electron PySCF's, by up to 0.6 eV, and some metals' were off by as large a share or more. A small shift whose initial- and final-state parts nearly cancel can be off by a larger one. A member with unlike atoms of an element gives the sort that its note names. Unless the quantity names an element, that atom can be of another element from one member to the next, as the one that binds comes first. Outside metals each face has its own zero, its vacuum level, so a change of binding energy between faces includes that of their potentials, and spectra wouldn't show it as it stands. Members can differ in their site and coverage, and their own records have the known errors."], "members": [{"member": "amorphous SiO₂ with 4.1 OH per nm²", "note": "3d5/2 of Ru in Ru(C6H6)(chd) (which has no bond to the surface), bonded to 10 C; its sort is unchecked against measurements", "r²SCAN": 285.54, "HSE06": 285.45, "PBEsol": 285.5}, {"member": "dried amorphous SiO₂, with strained, exposed Si and 1.4 free OH per nm²", "note": "3d5/2 of Ru in Ru(C6H6)(chd), bonded to H and 10 C; its sort is unchecked against measurements", "r²SCAN": 287.82, "HSE06": 287.89, "PBEsol": 287.65}], "agreement": {"margin": 0.1, "all methods": {"on_each_member's_sign": {"agree": 2, "disagree": 0}, "on_each_pair's_order": {"agree": 1, "disagree": 0}}, "HSE06 against r²SCAN": {"on_each_member's_sign": {"agree": 2, "disagree": 0}, "on_each_pair's_order": {"agree": 1, "disagree": 0}, "mean_difference": -0.01, "mean_absolute_difference_as_percent_of_the_mean_size": 0.0, "mean_absolute_difference_in_changes_between_members_as_percent_of_their_mean_size": 7.0}, "PBEsol against r²SCAN": {"on_each_member's_sign": {"agree": 2, "disagree": 0}, "on_each_pair's_order": {"agree": 1, "disagree": 0}, "mean_difference": -0.105, "mean_absolute_difference_as_percent_of_the_mean_size": 0.0, "mean_absolute_difference_in_changes_between_members_as_percent_of_their_mean_size": 5.7}}}, {"quantity": "shift from free Ru(C6H6)(chd)'s Ru bonded to 10 C, in eV", "methods_and_checks": ["Plane-wave PAW DFT in VASP 6.6.1, as the difference of total energies with and without a core hole, corrected on a surface for the hole's periodic images. Each functional takes the same structure, which r²SCAN+rVV10 in our DFT code relaxed, mostly from a learned potential's proposal. Each element's binding energies are tied to one measured line, so the functionals' agreement on their size shows little, and it's their changes between members that test them. The runs have a frozen core, and on our test molecules r²SCAN's 2p shifts of Al, Si, P and S were on average 6 to 7% larger than all-electron PySCF's, by up to 0.6 eV, and some metals' were off by as large a share or more. A small shift whose initial- and final-state parts nearly cancel can be off by a larger one. A member with unlike atoms of an element gives the sort that its note names. Unless the quantity names an element, that atom can be of another element from one member to the next, as the one that binds comes first. Outside metals each face has its own zero, its vacuum level, so a change of binding energy between faces includes that of their potentials, and spectra wouldn't show it as it stands. Members can differ in their site and coverage, and their own records have the known errors."], "members": [{"member": "amorphous SiO₂ with 4.1 OH per nm²", "note": "3d5/2 of Ru in Ru(C6H6)(chd) (which has no bond to the surface), bonded to 10 C; counted from free Ru(C6H6)(chd)'s Ru bonded to 10 C; its sort is unchecked against measurements", "r²SCAN": 0.2, "HSE06": 0.19, "PBEsol": 0.16}, {"member": "dried amorphous SiO₂, with strained, exposed Si and 1.4 free OH per nm²", "note": "3d5/2 of Ru in Ru(C6H6)(chd), bonded to H and 10 C; counted from free Ru(C6H6)(chd)'s Ru bonded to 10 C; its sort is unchecked against measurements", "r²SCAN": 2.47, "HSE06": 2.62, "PBEsol": 2.31}], "agreement": {"margin": 0.1, "all methods": {"on_each_member's_sign": {"agree": 2, "disagree": 0}, "on_each_pair's_order": {"agree": 1, "disagree": 0}}, "HSE06 against r²SCAN": {"on_each_member's_sign": {"agree": 2, "disagree": 0}, "on_each_pair's_order": {"agree": 1, "disagree": 0}, "mean_difference": 0.07, "mean_absolute_difference_as_percent_of_the_mean_size": 6.0, "mean_absolute_difference_in_changes_between_members_as_percent_of_their_mean_size": 7.0}, "PBEsol against r²SCAN": {"on_each_member's_sign": {"agree": 2, "disagree": 0}, "on_each_pair's_order": {"agree": 1, "disagree": 0}, "mean_difference": -0.1, "mean_absolute_difference_as_percent_of_the_mean_size": 7.5, "mean_absolute_difference_in_changes_between_members_as_percent_of_their_mean_size": 5.3}}}, {"quantity": "C 1s binding energy from the clean face's vacuum level, in eV", "methods_and_checks": ["Plane-wave PAW DFT in VASP 6.6.1, as the difference of total energies with and without a core hole, corrected on a surface for the hole's periodic images. Each functional takes the same structure, which r²SCAN+rVV10 in our DFT code relaxed, mostly from a learned potential's proposal. Each element's binding energies are tied to one measured line, so the functionals' agreement on their size shows little, and it's their changes between members that test them. The runs have a frozen core, and on our test molecules r²SCAN's 2p shifts of Al, Si, P and S were on average 6 to 7% larger than all-electron PySCF's, by up to 0.6 eV, and some metals' were off by as large a share or more. A small shift whose initial- and final-state parts nearly cancel can be off by a larger one. A member with unlike atoms of an element gives the sort that its note names. Unless the quantity names an element, that atom can be of another element from one member to the next, as the one that binds comes first. Outside metals each face has its own zero, its vacuum level, so a change of binding energy between faces includes that of their potentials, and spectra wouldn't show it as it stands. Members can differ in their site and coverage, and their own records have the known errors."], "members": [{"member": "amorphous SiO₂ with 4.1 OH per nm²", "note": "1s of C in Ru(C6H6)(chd) (which has no bond to the surface), bonded to H, 2 C and Ru; the mean of 4 at 289.27 and 6 at 290.15 in r²SCAN; its sort is unchecked against measurements", "r²SCAN": 289.8, "HSE06": 289.84, "PBEsol": 289.9}, {"member": "dried amorphous SiO₂, with strained, exposed Si and 1.4 free OH per nm²", "note": "1s of C in Ru(C6H6)(chd), bonded to H, 2 C and Ru, and to Si of the surface; its sort is unchecked against measurements", "r²SCAN": 291.05, "HSE06": 291.16, "PBEsol": 291.2}], "agreement": {"margin": 0.1, "all methods": {"on_each_member's_sign": {"agree": 2, "disagree": 0}, "on_each_pair's_order": {"agree": 1, "disagree": 0}}, "HSE06 against r²SCAN": {"on_each_member's_sign": {"agree": 2, "disagree": 0}, "on_each_pair's_order": {"agree": 1, "disagree": 0}, "mean_difference": 0.075, "mean_absolute_difference_as_percent_of_the_mean_size": 0.0, "mean_absolute_difference_in_changes_between_members_as_percent_of_their_mean_size": 5.6}, "PBEsol against r²SCAN": {"on_each_member's_sign": {"agree": 2, "disagree": 0}, "on_each_pair's_order": {"agree": 1, "disagree": 0}, "mean_difference": 0.125, "mean_absolute_difference_as_percent_of_the_mean_size": 0.0, "mean_absolute_difference_in_changes_between_members_as_percent_of_their_mean_size": 4.0}}}, {"quantity": "shift from free Ru(C6H6)(chd)'s C bonded to H, 2 C and Ru, in eV", "methods_and_checks": ["Plane-wave PAW DFT in VASP 6.6.1, as the difference of total energies with and without a core hole, corrected on a surface for the hole's periodic images. Each functional takes the same structure, which r²SCAN+rVV10 in our DFT code relaxed, mostly from a learned potential's proposal. Each element's binding energies are tied to one measured line, so the functionals' agreement on their size shows little, and it's their changes between members that test them. The runs have a frozen core, and on our test molecules r²SCAN's 2p shifts of Al, Si, P and S were on average 6 to 7% larger than all-electron PySCF's, by up to 0.6 eV, and some metals' were off by as large a share or more. A small shift whose initial- and final-state parts nearly cancel can be off by a larger one. A member with unlike atoms of an element gives the sort that its note names. Unless the quantity names an element, that atom can be of another element from one member to the next, as the one that binds comes first. Outside metals each face has its own zero, its vacuum level, so a change of binding energy between faces includes that of their potentials, and spectra wouldn't show it as it stands. Members can differ in their site and coverage, and their own records have the known errors."], "members": [{"member": "amorphous SiO₂ with 4.1 OH per nm²", "note": "1s of C in Ru(C6H6)(chd) (which has no bond to the surface), bonded to H, 2 C and Ru; the mean of 4 at 0.14 and 6 at -0.18 in r²SCAN; counted from free Ru(C6H6)(chd)'s C bonded to H, 2 C and Ru (the one at 289.13 eV in r²SCAN, 1.43, 1.52 and 2.16 Å from its heavy neighbours) and free Ru(C6H6)(chd)'s C bonded to H, 2 C and Ru (the mean of 6 such atoms, at 290.33 eV in r²SCAN, which lie from 290.23 to 290.40); its sort is unchecked against measurements. Of its like atoms that share a line, only the one with the hole gives the shift. They differ in the gas, so a step to another member can include a change of atom.", "r²SCAN": -0.05, "HSE06": -0.07, "PBEsol": -0.09}, {"member": "dried amorphous SiO₂, with strained, exposed Si and 1.4 free OH per nm²", "note": "1s of C in Ru(C6H6)(chd), bonded to H, 2 C and Ru, and to Si of the surface; counted from free Ru(C6H6)(chd)'s C bonded to H, 2 C and Ru (the one at 289.13 eV in r²SCAN, 1.43, 1.52 and 2.16 Å from its heavy neighbours); its sort is unchecked against measurements", "r²SCAN": 1.92, "HSE06": 2.05, "PBEsol": 1.84}], "agreement": {"margin": 0.1, "all methods": {"on_each_member's_sign": {"agree": 1, "disagree": 0, "too_close_to_tell": 1}, "on_each_pair's_order": {"agree": 1, "disagree": 0}}, "HSE06 against r²SCAN": {"on_each_member's_sign": {"agree": 1, "disagree": 0, "too_close_to_tell": 1}, "on_each_pair's_order": {"agree": 1, "disagree": 0}, "mean_difference": 0.055, "mean_absolute_difference_as_percent_of_the_mean_size": 7.6, "mean_absolute_difference_in_changes_between_members_as_percent_of_their_mean_size": 7.6}, "PBEsol against r²SCAN": {"on_each_member's_sign": {"agree": 1, "disagree": 0, "too_close_to_tell": 1}, "on_each_pair's_order": {"agree": 1, "disagree": 0}, "mean_difference": -0.06, "mean_absolute_difference_as_percent_of_the_mean_size": 6.1, "mean_absolute_difference_in_changes_between_members_as_percent_of_their_mean_size": 2.0}}}, {"quantity": "shift from free Ru(C6H6)(chd)'s C bonded to 2 H and 2 C, in eV", "methods_and_checks": ["Plane-wave PAW DFT in VASP 6.6.1, as the difference of total energies with and without a core hole, corrected on a surface for the hole's periodic images. Each functional takes the same structure, which r²SCAN+rVV10 in our DFT code relaxed, mostly from a learned potential's proposal. Each element's binding energies are tied to one measured line, so the functionals' agreement on their size shows little, and it's their changes between members that test them. The runs have a frozen core, and on our test molecules r²SCAN's 2p shifts of Al, Si, P and S were on average 6 to 7% larger than all-electron PySCF's, by up to 0.6 eV, and some metals' were off by as large a share or more. A small shift whose initial- and final-state parts nearly cancel can be off by a larger one. A member with unlike atoms of an element gives the sort that its note names. Unless the quantity names an element, that atom can be of another element from one member to the next, as the one that binds comes first. Outside metals each face has its own zero, its vacuum level, so a change of binding energy between faces includes that of their potentials, and spectra wouldn't show it as it stands. Members can differ in their site and coverage, and their own records have the known errors."], "members": [{"member": "amorphous SiO₂ with 4.1 OH per nm²", "note": "1s of C in Ru(C6H6)(chd) (which has no bond to the surface), bonded to 2 H and 2 C; counted from free Ru(C6H6)(chd)'s C bonded to 2 H and 2 C; its sort is unchecked against measurements", "r²SCAN": 0.01, "HSE06": 0.0, "PBEsol": -0.02}, {"member": "dried amorphous SiO₂, with strained, exposed Si and 1.4 free OH per nm²", "note": "1s of C in Ru(C6H6)(chd), bonded to 2 H and 2 C; the mean of 1 at 1.10 and 1 at 1.61 in r²SCAN; counted from free Ru(C6H6)(chd)'s C bonded to 2 H and 2 C; its sort is unchecked against measurements", "r²SCAN": 1.35, "HSE06": 1.42, "PBEsol": 1.27}], "agreement": {"margin": 0.1, "all methods": {"on_each_member's_sign": {"agree": 1, "disagree": 0, "too_close_to_tell": 1}, "on_each_pair's_order": {"agree": 1, "disagree": 0}}, "HSE06 against r²SCAN": {"on_each_member's_sign": {"agree": 1, "disagree": 0, "too_close_to_tell": 1}, "on_each_pair's_order": {"agree": 1, "disagree": 0}, "mean_difference": 0.03, "mean_absolute_difference_as_percent_of_the_mean_size": 5.9, "mean_absolute_difference_in_changes_between_members_as_percent_of_their_mean_size": 6.0}, "PBEsol against r²SCAN": {"on_each_member's_sign": {"agree": 1, "disagree": 0, "too_close_to_tell": 1}, "on_each_pair's_order": {"agree": 1, "disagree": 0}, "mean_difference": -0.055, "mean_absolute_difference_as_percent_of_the_mean_size": 8.1, "mean_absolute_difference_in_changes_between_members_as_percent_of_their_mean_size": 3.7}}}]}